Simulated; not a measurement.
{"formula": "Ni12Al4C", "space_group": "P4/mmm", "property": "magnetic moments under pressure", "method": {"name": "r²SCAN, from cells of slightly less and more volume with the shape and atoms relaxed, at 0 K", "program": "dft", "known_error": "In our tests of r²SCAN on three strongly magnetic metals, the net moment's fall with pressure was within 12% of the measured one in two of them, but three times too small in YFe₂, and in 29 crystals whose d ln m/d ln V was 1 or more, another meta-GGA found no magnetic order in half, and typically differed by a factor of two in the rest."}, "caution": "The crystal's structure or ground state is in some doubt; see the notes after the results.", "values": {"log_moment_slope_with_log_volume": 2.83, "hydrostatic_bulk_modulus_GPa": 201}, "structure": {"cell": {"a": 3.633, "c": 13.955}, "sites": [["Ni", "2e", 0, 0.5, 0.5], ["Ni", "2f", 0, 0.5, 0], ["Ni", "2g", 0, 0, 0.1326], ["Ni", "2g", 0, 0, 0.3777], ["Ni", "4i", 0, 0.5, 0.2573], ["Al", "2h", 0.5, 0.5, 0.1397], ["Al", "2h", 0.5, 0.5, 0.3799], ["C", "1a", 0, 0, 0]], "relaxed_in": "r²SCAN", "starting_structure": "a calculated one from the Materials Project"}, "ground_state": {"method": "r²SCAN", "program": "dft", "energy_above_hull_meV_per_atom": 46, "magnetic_order": "ferromagnetic", "kind_of_order_is_decided_in_this_method": false}, "notes_on_the_results": {"notes": ["With 2% less and more volume (steps of 0.02 in ln V), and the shape and atoms relaxed, in the same magnetic order, the pressure changes by +4.21 and −3.84 GPa, which is a bulk modulus of 201 GPa. Each 1% of volume changes a by 0.29% and c by 0.42%.", "The integral of the spin density's size, which is 0.18 μB per atom, changes by −5.74% when squeezed and by +5.58% when stretched, so d ln m/d ln V is 2.83. The net moment changes by −0.109 and +0.104 μB per formula unit.", "The remaining notes are on the crystal's structure and ground state.", "The magnetic order is undecided, since the lowest states are too close to rank with confidence. DFT often gives a metal weak moments that the real one lacks, so this one's may not be real."]}, "run_times": {"this_property": ["r²SCAN relaxation in a fixed cell, 7 runs (17 atoms, 484 k-points, spin-polarised): from 17 s (3 steps) to 2.1 min (4 steps) on 16 vCPUs, summing to 6.2 min."]}}